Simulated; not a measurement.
{"formula": "YbRh2Si2", "space_group": "I4/mmm", "property": "optical response and colour of a metal", "method": {"name": "r²SCAN", "program": "dft", "known_error": "In our tests on 21 metals, its reflectance near 633 nm missed the measured one by 4 percentage points in the median, but by 19 to 28 in copper, TiN and AuAl₂, and in an earlier test by 38 in VN."}, "notes": ["The spectrum is that of independent particles, without local fields or spin–orbit coupling. The free electrons' damping isn't calculated, but taken as 0.1 eV. The transitions between bands are smeared by 0.1 eV, and their lifetimes, which would smooth peaks and dips, are left out.", "A reflectance is a flat surface's at normal incidence, and the colour is that of its mirror reflection in daylight. They and ε are means over polarisations. The film is free-standing and has that mean ε, and the sunlight is AM1.5G. The sphere is far smaller than the wavelength, and a value for a range is a mean over photon energy.", "These are the figures of the magnetic order that is given, and can change much with that order. The plasma energy and colour can be far off if the moments are false. Correlation, which makes the electrons of a narrow f band heavier, is left out, so the real plasma energies are probably lower. r²SCAN misplaces the f levels of Yb, so the transitions from or to them are unreliable.", "The lowest plasmon is taken as the first energy at which ε₁ rises through zero with an ε₂ under 2, or under 5 if that zero is sharp. The strongest peak of energy loss can lie far higher. Over 8 eV ε₁ often grazes zero, so the plasmon can be many eV wide, and another zero could have counted. Its energy hasn't been tested against measurement.", "The remaining notes are on the crystal's structure and ground state.", "r²SCAN binds trivalent Yb too weakly, by about 0.6 eV for each Yb atom beyond its usual error, and divalent YbCl₂ by 0.4, in our tests against measurement. It also puts Yb's filled 4f levels too high, which narrows the gap of a compound of divalent Yb or closes it."], "caution": "The crystal's structure or ground state is in some doubt; see the notes after the results.", "structure": {"cell": {"a": 4.042, "c": 9.938}, "sites": [["Yb", "2a", 0, 0, 0], ["Rh", "4d", 0, 0.5, 0.25], ["Si", "4e", 0, 0, 0.376]], "relaxed_in": "r²SCAN", "starting_structure": "a calculated one from the Materials Project"}, "values": {"unscreened_plasma_energy_of_free_electrons_eV": 3.99, "least_unscreened_plasma_energy_over_polarisations_eV": 3.54, "polarisation_of_plasmon_and_onset": "along c", "lowest_plasmon_eV": 16.94, "interband_onset_eV": null, "reflectance_percent": {"450 nm": 44, "550 nm": 56, "633 nm": 55, "650 nm": 55}, "permittivity_at_633_nm": {"ε1": -1.7, "ε2": 17}, "interband_ε2": {"0.5 eV": 62, "0.75 eV": 50, "1 eV": 31, "1.25 eV": 34, "1.5 eV": 22, "2 eV": 16, "3 eV": 9.5, "5 eV": 6.4}, "plasmonic_quality_−ε1/ε2_at_633_nm": 0.1, "colour_CIELAB": {"L*": 78, "a*": -3, "b*": 10, "C*": 10}, "sunlight_absorbed_by_an_opaque_piece_percent": 41, "daylight_through_a_10_nm_film_percent": 30, "width_of_hyperbolic_range_eV": 0.0, "absorption_of_a_small_sphere_in_water_um2_per_um3": {"400 to 700 nm": 22, "700 to 1350 nm": 5.3}, "mean_interband_ε2_from_800_to_2500_nm": 38}, "ground_state": {"method": "r²SCAN", "program": "dft", "energy_above_hull_meV_per_atom": 0, "magnetic_order": "ferromagnetic", "kind_of_order_is_decided_in_this_method": false}, "notes_on_the_results": {"notes": ["The free electrons' plasma energy is 3.99 eV (3.5 across c and 4.8 along c). The plasmon is given for light polarised along c, where the crystal conducts best. That polarisation's ε₁ first rises through zero at 2.99 eV, but with an ε₂ of 5.5 that is too damped to count as a plasmon. The lowest zero that is sharp, or has little loss, is the plasmon at 16.94 eV.", "Up to 8 eV, the mean ε₂ of the transitions between bands has a local peak of 63 at 0.5 eV. For light polarised along c, the ε₂ of the transitions between bands is already over 1 at 0.3 eV, the lowest energy that is looked at, so no onset is given. A clear window, in which it stays under 1 just above the plasmon, is looked for only where the plasmon lies under 5 eV.", "At 633 nm, by axis, ε is 0.43 + 20i across c and −6.0 + 10i along c. Depending on the polarisation, it reflects 53% across c and 58% along c, a contrast of 5 points.", "The absorption of a small sphere of it in water has no strong, clear peak between 0.5 and 5 eV, but rises to 64 μm² per μm³ by 5 eV. The sphere's plasmon needs ε₁ near −3.5 and a small ε₂.", "From 3.00 eV to 4.05 eV, ε₁ is negative for one polarisation and positive for another, and that is the widest of several such stretches. But to count as hyperbolic it has to be larger in size than ε₂ in both, and no such range is 0.05 eV wide. Within that stretch it comes nearest at 3.56 eV, where ε is −1.8 + 9.2i across c and 2.7 + 5.9i along c.", "The remaining notes are on the crystal's structure and ground state.", "The magnetic order is undecided, since the lowest states are too close to rank with confidence. DFT often gives a metal weak moments that the real one lacks, so this one's may not be real.", "Spin–orbit coupling takes the ground state's density of states at the Fermi level from 0.69 to 1.10 per eV per atom. So large a change may come from a sharp peak, and is then unreliable.", "Spin–orbit coupling takes the ground state's largest spin moment from 0.27 to 0.13 μB."]}, "run_times": {"this_property": ["r²SCAN single point with independent-particle optics (5 atoms, 1,152 k-points, 40 empty bands, spin-polarised): 24 min on 4 vCPUs (AMD EPYC)."]}}